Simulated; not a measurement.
{"material": "amorphous SiO₂/largely crystalline HfO₂ with an oxide layer of 75% Sr and 25% Lu", "family": "dipole layers between amorphous silica and largely crystalline hafnia", "design": {"dopant": "Sr", "codopant": "Lu", "share": 25}, "added_cations_1e14_per_cm2": {"Lu": 1.81, "Sr": 5.44}, "method": "Learned potentials made this structure. NEP89 quenched the two films, and PET-MAD relaxed them, and then, with every mass set to 25 u, melted the middle of the stack at 5000 K, held it at 3200 K for 4.5 ps, cooled it to 1400 K in 9 ps and then to 100 K, and relaxed it. r²SCAN at 500 eV (PAW, Γ point, dipole correction) then relaxed it for up to 12 steps, towards 0.12 eV/Å. Atoms tagged 0 stayed where the potentials put them, and those tagged 2 moved as one body. The undoped stacks' and crystalline oxides' values were calculated beforehand in the DFT code, with the same PAW files. A threshold shift is the vacuum step of a blank, which is the same stack with a layer of HfO₂, less this stack's.", "check_against_measurements": "This method missed its check: for six elements, differences between mean shifts were 0.32 V off, where 0.25 was allowed and predicting no change gives 0.44. That supports a large change's direction, and not its size. The other quantities are unchecked. No measured shift was compared for Lu. Measured with Sr alone, in other stacks: the most negative of five caps of unknown dose (Kirsch et al., Applied Physics Letters, 2008), whose shifts were 0.25 to 0.6 V in size (Sivasubramani et al., VLSI Symposium 2007).", "limits": "There is no silicon channel, gate metal or fixed charge, and the layer was put at the interface by hand. The potentials have no explicit long-range electrostatics. PET-MAD's energies favour large dipoles more than r²SCAN's do, so it probably exaggerates differences between layers. The slab's free faces can set its gap. The melt's height is fixed by an assumed volume for each oxide, which the added thickness mostly repeats.", "note": "This is one small glass. Its step scatters from glass to glass by 0.6 to 1.2 V, depending on the layer, so only the mean of many is a prediction. A state's shares are as the DFT code divides it among the atoms, and another division would give other shares.", "zero_of_the_shifts": "The blank only adds HfO₂ to HfO₂, which should shift nothing, yet its vacuum step lies 0.26 ± 0.05 V from that of the stack with no layer, for an unknown cause. So the zero of these shifts is unsure by about that much, and those from the blank were mostly more negative than the measured ones.", "threshold_shift_of_all_cells_V": {"mean": -1.041, "standard_error": 0.085, "cells": 128, "mean_from_the_stack_with_no_layer": -0.776}, "r2SCAN": {"vacuum_step_hafnia_less_silica_eV": -0.296, "slab_gap_eV": 3.713, "highest_filled_state_shares": {"O": 0.93, "Si": 0.0, "Hf": 0.04, "Sr": 0.0, "Lu": 0.02}, "lowest_empty_state_shares": {"O": 0.67, "Si": 0.22, "Hf": 0.01, "Sr": 0.1, "Lu": 0.01}, "threshold_shift_V": -0.68, "largest_force_left_eV_per_angstrom": 0.063, "dopants": {"Lu": {"effective_coordination_number": 5.29, "oxygen_bond_angstrom": 2.225, "share_of_its_oxygens_on_Si": 0.45, "share_of_its_oxygens_on_Hf": 0.73}, "Sr": {"effective_coordination_number": 5.21, "oxygen_bond_angstrom": 2.526, "share_of_its_oxygens_on_Si": 0.66, "share_of_its_oxygens_on_Hf": 0.48}}, "Si_O_Si_bridges": 41, "oxygens_on_one_Si": 14, "O_O_bonds": 0}, "structure_from_the_learned_potentials": {"cell_angstrom": [10.5, 10.5, 29.0], "elements": "O O O O O O Si O Si Si Si O O O O O Si Si Si O O O O O O Si Si Si O O O Si O O O O Si O O O O Si O O O O Si Si O O Si Si O O Si O O O O O Si Si Si Si O O O Si O O O Si O O Hf O O Hf O Hf O O O Hf O Hf O O O O Hf O Hf Hf Hf Hf O O O O O O Hf O O O Hf O Hf O O O O Hf O O Hf Hf O O O Hf O O Hf O Hf O O O Hf Hf O O O Hf Hf O O O O Hf O O O Sr Lu Sr O O O O Sr O Sr Sr Lu O Sr O O", "tags": "10111001101101000101001001100010000101111001000010001111001111100101010121112212222122111221211121121122211112112222121221122112211122122111222111111111111111111", "positions_angstrom": [[8.185, 2.689, 9.831], [5.072, 6.774, 6.43], [6.243, 5.402, 9.355], [8.818, 4.007, 12.105], [2.187, 8.642, 11.238], [7.881, 7.636, 6.093], [1.552, 8.604, 6.436], [4.854, 7.117, 10.161], [4.572, 5.483, 9.584], [4.148, 9.952, 6.268], [8.519, 0.056, 13.562], [3.904, 4.677, 10.756], [2.979, 3.093, 6.338], [1.597, 3.011, 14.668], [3.766, 5.393, 8.16], [9.77, 1.144, 8.525], [4.413, 2.364, 6.569], [8.584, 7.717, 12.006], [8.202, 1.289, 8.929], [3.81, 4.234, 13.836], [1.189, 4.68, 7.919], [5.832, 3.13, 6.261], [1.812, 0.757, 12.046], [2.469, 7.542, 7.3], [9.342, 5.638, 5.372], [1.168, 7.332, 11.197], [2.886, 10.072, 11.609], [9.357, 4.074, 5.819], [6.7, 7.83, 8.285], [0.802, 9.751, 7.299], [1.133, 6.709, 9.689], [0.252, 5.694, 8.78], [4.373, 0.968, 5.721], [9.897, 6.681, 7.78], [2.63, 5.498, 5.837], [7.447, 7.55, 10.813], [3.447, 0.871, 8.722], [0.082, 2.426, 10.98], [0.465, 10.295, 10.124], [1.856, 5.644, 15.004], [10.121, 7.818, 11.521], [7.42, 2.819, 6.541], [1.883, 1.278, 8.539], [4.108, 7.118, 15.06], [0.444, 3.66, 5.731], [4.423, 2.023, 8.157], [1.805, 4.212, 6.463], [0.62, 0.262, 8.538], [8.206, 9.008, 12.905], [3.784, 10.035, 7.861], [9.432, 7.019, 6.24], [6.34, 7.835, 6.707], [3.922, 9.792, 12.815], [9.921, 4.756, 9.84], [6.447, 7.014, 9.645], [1.73, 6.244, 12.219], [8.34, 2.939, 5.133], [7.462, 1.465, 7.474], [6.574, 4.612, 13.454], [3.693, 0.34, 10.308], [2.624, 4.156, 14.995], [8.184, 4.835, 13.391], [2.673, 6.836, 15.795], [3.541, 6.37, 6.885], [8.438, 3.956, 7.217], [7.564, 0.131, 9.767], [2.795, 9.296, 5.563], [9.298, 3.485, 10.658], [5.598, 9.187, 6.143], [9.751, 0.487, 12.54], [0.24, 7.899, 5.696], [0.3, 0.828, 11.396], [7.797, 3.113, 21.849], [2.139, 2.816, 18.363], [0.415, 6.514, 19.826], [5.944, 9.274, 15.522], [7.797, 10.114, 21.85], [3.958, 1.359, 22.346], [4.776, 3.172, 18.383], [1.293, 6.608, 23.441], [7.841, 1.361, 23.806], [10.325, 6.61, 22.047], [10.324, 3.11, 22.049], [5.902, 3.12, 20.049], [2.588, 4.859, 23.817], [1.294, 3.108, 23.442], [10.024, 6.684, 18.066], [4.873, 6.229, 18.189], [6.364, 5.615, 16.107], [7.84, 4.86, 23.804], [6.548, 3.107, 23.436], [2.416, 10.448, 19.088], [9.211, 4.859, 22.334], [0.672, 9.973, 19.992], [3.401, 4.778, 18.393], [6.096, 10.36, 19.638], [0.147, 1.358, 23.862], [7.062, 1.569, 19.914], [8.143, 7.878, 16.323], [5.401, 1.358, 23.867], [10.457, 1.326, 20.2], [5.339, 0.437, 17.875], [1.294, 10.107, 23.442], [0.146, 4.86, 23.863], [2.547, 6.612, 21.86], [7.143, 7.316, 18.551], [0.427, 3.221, 19.526], [4.343, 4.907, 20.29], [3.589, 1.387, 18.255], [10.323, 10.108, 22.051], [8.459, 6.448, 12.992], [9.651, 8.408, 20.207], [5.072, 10.108, 22.054], [6.547, 6.607, 23.435], [2.588, 1.362, 23.818], [5.4, 8.357, 23.867], [6.011, 7.486, 16.758], [9.211, 1.359, 22.334], [6.34, 2.473, 15.851], [2.546, 3.113, 21.859], [7.798, 6.612, 21.849], [5.837, 6.504, 19.901], [7.637, 10.018, 18.26], [2.588, 8.361, 23.816], [3.96, 8.358, 22.344], [5.275, 8.469, 20.219], [8.87, 8.441, 18.089], [5.4, 4.858, 23.867], [7.84, 8.36, 23.804], [2.796, 0.304, 16.556], [2.315, 8.828, 17.763], [5.584, 4.084, 15.166], [0.146, 8.357, 23.864], [5.072, 3.108, 22.054], [1.685, 5.018, 19.485], [6.548, 10.107, 23.436], [9.211, 8.358, 22.334], [9.734, 4.831, 20.233], [4.444, 1.302, 20.215], [0.14, 9.629, 17.998], [5.072, 6.607, 22.052], [3.958, 4.858, 22.346], [2.546, 10.114, 21.86], [2.467, 6.51, 17.365], [4.179, 8.565, 17.242], [2.054, 3.743, 12.015], [6.983, 0.461, 16.283], [4.2, 6.402, 12.641], [8.956, 4.695, 14.777], [7.151, 0.83, 13.367], [1.724, 8.081, 19.577], [1.866, 8.275, 15.671], [9.973, 6.856, 15.087], [9.929, 3.07, 17.914], [6.137, 10.368, 11.521], [8.314, 4.826, 17.654], [3.903, 9.503, 15.184], [8.979, 0.155, 15.113], [0.451, 1.525, 16.279], [6.926, 4.754, 19.662], [3.631, 4.177, 16.289]]}, "structure_after_r2SCAN": {"cell_angstrom": [10.5, 10.5, 29.0], "elements": "O O O O O O Si O Si Si Si O O O O O Si Si Si O O O O O O Si Si Si O O O Si O O O O Si O O O O Si O O O O Si Si O O Si Si O O Si O O O O O Si Si Si Si O O O Si O O O Si O O Hf O O Hf O Hf O O O Hf O Hf O O O O Hf O Hf Hf Hf Hf O O O O O O Hf O O O Hf O Hf O O O O Hf O O Hf Hf O O O Hf O O Hf O Hf O O O Hf Hf O O O Hf Hf O O O O Hf O O O Sr Lu Sr O O O O Sr O Sr Sr Lu O Sr O O", "tags": "10111001101101000101001001100010000101111001000010001111001111100101010121112212222122111221211121121122211112112222121221122112211122122111222111111111111111111", "positions_angstrom": [[8.185, 2.698, 9.791], [5.072, 6.774, 6.43], [6.375, 5.288, 9.069], [8.86, 3.91, 12.065], [2.258, 8.645, 11.111], [7.881, 7.636, 6.093], [1.552, 8.604, 6.436], [5.072, 6.897, 10.176], [4.743, 5.325, 9.47], [4.148, 9.952, 6.268], [8.593, -0.162, 13.46], [4.188, 4.378, 10.582], [2.979, 3.093, 6.338], [1.566, 2.849, 14.284], [3.766, 5.393, 8.16], [9.77, 1.144, 8.525], [4.413, 2.364, 6.569], [8.734, 7.536, 11.916], [8.202, 1.289, 8.929], [3.863, 3.947, 13.552], [1.189, 4.68, 7.919], [5.832, 3.13, 6.261], [1.817, 0.716, 11.974], [2.469, 7.542, 7.3], [9.342, 5.638, 5.372], [1.364, 7.259, 11.142], [2.91, 10.066, 11.531], [9.357, 4.074, 5.819], [6.7, 7.83, 8.285], [0.802, 9.751, 7.299], [1.139, 6.737, 9.618], [0.252, 5.694, 8.78], [4.373, 0.968, 5.721], [9.897, 6.681, 7.78], [2.63, 5.498, 5.837], [7.77, 7.256, 10.604], [3.447, 0.871, 8.722], [0.1, 2.365, 10.888], [0.456, 10.231, 10.083], [1.911, 5.452, 14.633], [10.334, 7.626, 11.674], [7.42, 2.819, 6.541], [1.883, 1.278, 8.539], [4.19, 6.878, 14.804], [0.444, 3.66, 5.731], [4.423, 2.023, 8.157], [1.805, 4.212, 6.463], [0.62, 0.262, 8.538], [8.234, 8.893, 12.64], [3.784, 10.035, 7.861], [9.432, 7.019, 6.24], [6.34, 7.835, 6.707], [3.976, 9.822, 12.696], [9.953, 4.74, 9.836], [6.621, 6.849, 9.546], [2.115, 6.134, 11.965], [8.34, 2.939, 5.133], [7.462, 1.465, 7.474], [6.569, 4.476, 13.278], [3.716, 0.372, 10.277], [2.627, 3.946, 14.656], [8.177, 4.717, 13.326], [2.713, 6.64, 15.444], [3.541, 6.37, 6.885], [8.438, 3.956, 7.217], [7.577, 0.122, 9.759], [2.795, 9.296, 5.563], [9.334, 3.441, 10.618], [5.598, 9.187, 6.143], [9.755, 0.426, 12.456], [0.24, 7.899, 5.696], [0.309, 0.782, 11.339], [7.743, 2.946, 21.43], [2.125, 2.66, 18.03], [0.363, 6.349, 19.44], [5.929, 9.085, 15.178], [7.743, 9.948, 21.43], [3.905, 1.193, 21.927], [4.761, 3.01, 17.979], [1.239, 6.442, 23.022], [7.787, 1.195, 23.387], [10.271, 6.444, 21.628], [10.27, 2.944, 21.63], [5.872, 2.947, 19.657], [2.534, 4.692, 23.398], [1.24, 2.942, 23.022], [10.027, 6.529, 17.639], [4.827, 6.07, 17.825], [6.364, 5.415, 15.853], [7.786, 4.694, 23.385], [6.494, 2.941, 23.017], [2.388, 10.275, 18.692], [9.157, 4.693, 21.914], [0.649, 9.817, 19.608], [3.357, 4.61, 18.05], [6.045, 10.19, 19.246], [0.093, 1.192, 23.443], [7.018, 1.391, 19.528], [8.099, 7.694, 15.97], [5.347, 1.191, 23.448], [10.432, 1.156, 19.807], [5.313, 0.281, 17.464], [1.24, 9.941, 23.023], [0.093, 4.693, 23.444], [2.493, 6.446, 21.441], [7.123, 7.163, 18.218], [0.408, 3.063, 19.172], [4.3, 4.721, 19.895], [3.566, 1.231, 17.869], [10.269, 9.942, 21.631], [8.458, 6.327, 12.935], [9.616, 8.233, 19.795], [5.018, 9.942, 21.635], [6.494, 6.441, 23.016], [2.534, 1.196, 23.399], [5.346, 8.191, 23.448], [5.98, 7.314, 16.421], [9.157, 1.193, 21.915], [6.464, 2.344, 15.641], [2.492, 2.947, 21.439], [7.744, 6.446, 21.43], [5.799, 6.339, 19.526], [7.602, 9.84, 17.905], [2.534, 8.194, 23.396], [3.906, 8.192, 21.925], [5.22, 8.304, 19.834], [8.831, 8.282, 17.716], [5.347, 4.692, 23.448], [7.786, 8.194, 23.384], [2.771, 0.209, 16.17], [2.266, 8.626, 17.43], [5.565, 3.873, 15.002], [0.092, 8.191, 23.444], [5.018, 2.942, 21.635], [1.645, 4.864, 19.13], [6.494, 9.941, 23.017], [9.157, 8.192, 21.914], [9.68, 4.673, 19.81], [4.405, 1.132, 19.807], [0.137, 9.437, 17.604], [5.018, 6.441, 21.633], [3.905, 4.692, 21.926], [2.492, 9.948, 21.44], [2.414, 6.319, 16.999], [4.138, 8.406, 16.919], [2.203, 3.617, 11.716], [6.986, 0.277, 15.941], [4.577, 6.053, 12.52], [8.93, 4.543, 14.707], [7.217, 0.634, 13.433], [1.697, 7.904, 19.226], [1.919, 8.081, 15.275], [10.072, 6.658, 15.008], [9.932, 2.888, 17.562], [6.153, 10.37, 11.529], [8.3, 4.613, 17.32], [3.881, 9.368, 14.921], [9.111, -0.163, 14.977], [0.461, 1.349, 15.962], [6.874, 4.591, 19.301], [3.588, 3.957, 15.974]]}, "run_times": ["melt and quench of 2 cells with the learned potential PET-MAD, 64 runs (161 atoms): 2,335 to 5,266 s each on 4 vCPUs (AMD EPYC, Intel Xeon).", "r²SCAN relaxation, 128 runs (161 atoms): 110 to 1,275 s each on 16 vCPUs (AMD EPYC, Intel Xeon).", "HSE06 single point, 4 runs (161 atoms): 382 to 676 s each on 16 vCPUs (AMD EPYC)."]}